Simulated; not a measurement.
{"formula": "Li2CuAs2", "space_group": "C2/m", "property": "relaxed structure and formation energy", "method": {"name": "r²SCAN", "program": "dft", "known_error": "On compounds other than oxides and halides in our tests, it missed measured formation enthalpies by 0.06 eV per atom and volumes by 1.6% on average. Its competing phases and elements may have used any of our builds. Put on one zero, their energies agreed within 0.13 meV per atom in nine of ten, but about one magnetic run in fifty ended in another state."}, "notes": ["A learned potential took the relaxation's first steps, and DFT finished it. No distortion of lower symmetry was looked for, except any that an order of spins or orbitals brings, so the crystal may be unstable against one.", "The hull is built from a list of measured and predicted phases of these elements, in the same method. Most of those were relaxed by a learned potential and then loosely by DFT, which in a few left the potential's cell as it was.", "In our tests the cohesive energies of 22 transition metals missed by 0.4 eV per atom on average, and a compound carries its elements' errors in proportion.", "The states at the Fermi level are averaged over about 0.1 eV.", "A label such as Li1 counts that element's sites, in the structure's order.", "The formation energy is relative to bcc Li, fcc Cu and black As (not its usual form).", "Our list of phases has no other structure of this formula, so none was compared."], "values": {"formation_energy_eV_per_atom": -0.484, "energy_above_hull_meV_per_atom": 7, "cohesive_energy_eV_per_atom": 3.04, "band_gap_eV": 0.0, "states_at_fermi_level_per_eV_per_atom": 0.23, "unenhanced_sommerfeld_coefficient_mJ_per_K2_per_mol_of_atoms": 0.54, "density_g_per_cm3": 4.55, "volume_Å3_per_atom": 16.58, "magnetic_order": "none", "dimensions_of_bonding": 3, "is_polar": false, "nearest_neighbours_Å": {"Cu–As": 2.4, "Li–As": 2.67}, "neighbours": {"Li1": "6 As (2 at 2.71, 2 at 2.84 and 2 at 2.92 Å) and 3 Cu (1 at 2.85 and 2 at 2.89 Å) [1 more As at 3.39 Å]", "Li2": "6 As at 2.67 to 2.97 Å", "Cu": "4 As (2 at 2.40, 1 at 2.42 and 1 at 2.45 Å), 3 Li (1 at 2.85 and 2 at 2.89 Å) and 2 Cu at 2.87 Å [CuAs₄ tetrahedron, angles 102 to 114°]", "As1": "3 Cu (2 at 2.40 and 1 at 2.45 Å), 1 As at 2.41 Å and 5 Li (1 at 2.67, 2 at 2.84 and 2 at 2.92 Å)", "As2": "1 Cu at 2.42 Å, 1 As at 2.43 Å and 7 Li at 2.68 to 2.97 Å"}, "shortest_distances_of_other_pairs_Å": {"Li–Li": 3.14}, "lowest_mixture_of_other_formulas": [{"formula": "Li5Cu4As6", "space_group": "Immm", "share_of_atoms": 0.75, "formation_energy_eV_per_atom": -0.431, "structure_is_by_analogy": true}, {"formula": "LiAs", "space_group": "P2_1/c", "share_of_atoms": 0.15, "formation_energy_eV_per_atom": -0.572, "structure_is_from": "the Materials Project"}, {"formula": "Li3As", "space_group": "P6_3/mmc", "share_of_atoms": 0.1, "formation_energy_eV_per_atom": -0.823, "structure_is_from": "the Materials Project"}], "energy_above_that_mixture_meV_per_atom": 7}, "structure": {"cell": {"a": 10.257, "b": 4.017, "c": 9.384, "beta": 120.95}, "sites": [["Li", "4i", 0.0052, 0, 0.182], ["Li", "4i", 0.1783, 0, 0.59], ["Cu", "4i", 0.2798, 0, 0.1224], ["As", "4i", 0.3633, 0, 0.9198], ["As", "4i", 0.48, 0, 0.6167]], "relaxed_in": "r²SCAN", "before_relaxation": {"source": "a calculated one from the Alexandria database", "space_group": "C2/m", "cell": {"a": 10.252, "b": 4.068, "c": 9.387, "beta": 120.21}, "sites": [["Li", "4i", 0.0015, 0, 0.1792], ["Li", "4i", 0.1775, 0, 0.5884], ["Cu", "4i", 0.2799, 0, 0.1255], ["As", "4i", 0.3626, 0, 0.917], ["As", "4i", 0.4779, 0, 0.6178]]}}, "notes_on_the_results": {"notes": ["Through its 6 As, Li1 shares faces with 3 Li, edges with 6 Li and 4 Cu, and corners with 6 Li (Li–As–Li 137 to 149°) and 6 Cu. Through its 6 As, Li2 shares a face with 1 Li, edges with 10 Li and 2 Cu, and corners with 10 Li (Li–As–Li 136 to 149°) and 4 Cu. Through its 4 As, Cu shares edges with 6 Li and 2 Cu, and corners with 10 Li and 2 Cu (Cu–As–Cu 114°).", "The relaxed crystal is itself among the listed phases, one from Alexandria.", "No moments survive from a start with parallel spins."]}, "run_times": {"relaxation_and_ground_state": ["The learned potential PET-MAD, first guess at the structure, which DFT may not use (10 atoms): 14 s on 4 vCPUs (AMD EPYC).", "r²SCAN single point, 2 runs (10 atoms): 17 s (72 k-points, spin-polarised) and 23 s (225 k-points, light settings) on 4 vCPUs (Intel Xeon).", "r²SCAN single point, 2 runs (10 atoms): 13 s (540 k-points) and 14 s (225 k-points, spin-polarised, light settings) on 16 vCPUs (Intel Xeon).", "r²SCAN relaxation, 2 runs (10 atoms): 13 s (240 k-points, 6 steps) and 32 s (540 k-points, 7 steps) on 16 vCPUs (Intel Xeon).", "r²SCAN single point with band energies (10 atoms, 300 k-points, bands at 348 k-points): 15 s on 16 vCPUs (Intel Xeon).", "Together these used 27 vCPU-minutes."]}}